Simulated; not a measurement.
{"formula": "C11H23Cl2NSi2Ti", "space_group": "P-1", "property": "spin–orbit splittings at the band edges", "method": {"name": "r²SCAN with spin–orbit coupling", "program": "dft", "known_error": "In our tests on 11 semiconductors with no atom heavier than tellurium, r²SCAN's split-off energies were typically 5% under the measured ones (in Carrier and Wei, arXiv:cond-mat/0403409), while its gaps are usually too narrow, and its spin splittings have had only one test against measurement (Sakano et al., arXiv:1205.3005)."}, "notes": ["The bands, and so the gap, were made self-consistent with spin–orbit coupling, with no atom moved.", "The crystal has an inversion, which with time reversal keeps every level twofold, so no band's spins are split.", "Coordinates of k are in the reciprocal axes of the conventional cell.", "The remaining notes are on the crystal's structure and ground state.", "In a crystal of molecules, the gap in r²SCAN+rVV10 was typically 35 to 45% narrower than by G₀W₀ in our tests."], "structure": {"cell": {"a": 6.684, "b": 8.711, "c": 13.922, "alpha": 83.97, "beta": 86.74, "gamma": 80.72}, "sites": [["N", "2i", 0.1914, 0.2973, 0.2735], ["H", "2i", 0.005, 0.1355, 0.4628], ["H", "2i", 0.0789, 0.3085, 0.4936], ["H", "2i", 0.1295, 0.2435, 0.9401], ["H", "2i", 0.1622, 0.3062, 0.6852], ["H", "2i", 0.1829, 0.4897, 0.6212], ["H", "2i", 0.1627, 0.587, 0.1029], ["H", "2i", 0.159, 0.9474, 0.022], ["H", "2i", 0.1909, 0.7355, 0.1759], ["H", "2i", 0.2044, 0.1258, 0.5426], ["H", "2i", 0.2359, 0.4564, 0.7451], ["H", "2i", 0.2545, 0.5022, 0.4518], ["H", "2i", 0.2049, 0.6881, 0.388], ["H", "2i", 0.2773, 0.9147, 0.322], ["H", "2i", 0.3702, 0.7002, 0.6736], ["H", "2i", 0.3811, 0.3873, 0.0292], ["H", "2i", 0.3255, 0.859, 0.5854], ["H", "2i", 0.395, 0.5824, 0.159], ["H", "2i", 0.435, 0.5652, 0.3648], ["H", "2i", 0.4273, 0.9096, 0.1601], ["H", "2i", 0.4271, 0.8206, 0.837], ["H", "2i", 0.4344, 0.9082, 0.4198], ["H", "2i", 0.4442, 0.6752, 0.5517], ["H", "2i", 0.5311, 0.9521, 0.3021], ["Ti", "2i", 0.1198, 0.2064, 0.1659], ["Si", "2i", 0.1386, 0.5025, 0.2815], ["Si", "2i", 0.3184, 0.1801, 0.3706], ["C", "2i", 0.1372, 0.4323, 0.6908], ["C", "2i", 0.1358, 0.189, 0.4775], ["C", "2i", 0.2285, 0.19, 0.997], ["C", "2i", 0.2297, 0.6102, 0.1684], ["C", "2i", 0.2427, 0.0358, 0.04], ["C", "2i", 0.2732, 0.5668, 0.3812], ["C", "2i", 0.3616, 0.2664, 0.0443], ["C", "2i", 0.3947, 0.9698, 0.3491], ["C", "2i", 0.3846, 0.0158, 0.1139], ["C", "2i", 0.4346, 0.7555, 0.6074], ["C", "2i", 0.461, 0.1574, 0.1155], ["Cl", "2i", 0.062, 0.9847, 0.7715], ["Cl", "2i", 0.1383, 0.6179, 0.8985]], "relaxed_in": "r²SCAN+rVV10", "starting_structure": "a measured one from the Crystallography Open Database"}, "values": {"r²SCAN_gap_without_the_coupling_eV": 2.41, "r²SCAN_gap_with_the_coupling_eV": 2.41, "valence_top_at": "near k = (0, 0.17, 0.08)", "conduction_bottom_at": "zone-boundary point k = (0.5, 0.5, 0)", "valence_spin_splitting_meV": 0, "valence_spin_splitting_coefficient_α_eV_Å": 0, "conduction_spin_splitting_meV": 0, "conduction_spin_splitting_coefficient_α_eV_Å": 0}, "ground_state": {"method": "r²SCAN+rVV10", "program": "dft", "energy_above_hull_meV_per_atom": 78, "magnetic_order": "none"}, "notes_on_the_results": {"notes": ["Without the coupling, neither edge is a threefold level that lies clear of the other bands, so no split-off energy is given.", "The remaining notes are on the crystal's structure and ground state.", "Its volume ends 5% smaller than in the measured structure from which it began. The calculation leaves out thermal and zero-point expansion."]}, "run_times": {"this_property": ["r²SCAN single point, 2 runs (80 atoms): 18 s (18 k-points) and 43 s (60 k-points) on 16 vCPUs (Intel Xeon).", "r²SCAN single point with band energies, 3 runs (80 atoms, 18 k-points): from 29 s (bands at 15 k-points) to 53 s (bands at 59 k-points) on 16 vCPUs (Intel Xeon), summing to 1.9 min.", "r²SCAN+SOC single point with band energies (80 atoms, 18 k-points, with a search for the band edges over many further k-points): 47 s on 16 vCPUs (Intel Xeon).", "Together these used 60 vCPU-minutes."]}}